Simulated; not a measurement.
{"formula": "Ba3SrSb2O9", "space_group": "P-1", "property": "large polarons", "method": {"name": "r²SCAN, by Fröhlich's model and Feynman's solution of it, from the band masses, the Born charges and the vibrations at Γ", "program": "dft", "known_error": "In our tests on six simple semiconductors and halides, the electrons' coupling lay within 20% of the value that follows from measurements in five (listed by Devreese, arXiv:cond-mat/0004497) and was half of it in CuCl (whose measured phonon we took from memory), and holes, edges of d or f bands and compounds of Pb, Bi or Po weren't tested."}, "notes": ["Spin–orbit coupling is left out. Where an edge is made of the levels of Sb, other than s levels, it can change that carrier's mass severalfold, and the other values change with the mass.", "Masses are in electron masses, at the polar phonons' energy from each band edge, and α is the Fröhlich coupling. The model leaves out short-range forces, which can trap a carrier whatever its α.", "Here k is in the reciprocal vectors of the cell that is given.", "The remaining notes are on the crystal's structure and ground state.", "The gap in r²SCAN is typically 20 to 30% too narrow, by our tests."], "structure": {"cell": {"a": 6.114, "b": 6.118, "c": 15.173, "alpha": 90.17, "beta": 91.99, "gamma": 119.79}, "sites": [["Ba", "2i", 0.0115, 1.005, 0.2498], ["Ba", "2i", 0.3087, 0.6465, 0.9067], ["Ba", "2i", 0.3567, 0.6781, 0.5976], ["Sr", "1a", 0, 0, 0], ["Sr", "1b", 0, 0, 0.5], ["Sb", "2i", 0.3087, 0.6493, 0.344], ["Sb", "2i", 0.3591, 0.6874, 0.1562], ["O", "2i", 0.0542, 0.5641, 0.2346], ["O", "2i", 0.0815, 0.327, 0.3939], ["O", "2i", 0.1761, 0.8421, 0.3981], ["O", "2i", 0.1774, 0.3999, 0.0767], ["O", "2i", 0.2756, 0.908, 0.0906], ["O", "2i", 0.3131, 0.1996, 0.891], ["O", "2i", 0.4151, 0.2602, 0.5713], ["O", "2i", 0.4378, 0.486, 0.2544], ["O", "2i", 0.5151, 0.9468, 0.2612]], "relaxed_in": "r²SCAN", "starting_structure": "a measured one from the Crystallography Open Database"}, "values": {"electron_frohlich_coupling": 3.02, "electron_polaron_binding_meV": 126, "electron_polaron_mass_m_e": 0.84, "hole_frohlich_coupling": null, "hole_polaron_binding_meV": null, "hole_polaron_mass_m_e": null, "mean_longitudinal_polar_phonon_meV": 40}, "ground_state": {"method": "r²SCAN", "program": "dft", "energy_above_hull_meV_per_atom": 0, "magnetic_order": "none"}, "notes_on_the_results": {"notes": ["ε∞ is 3.55 and ε₀ is 20.5, and 1/ε∞ − 1/ε₀, as a mean over directions, is 0.232. The longitudinal polar modes that screen most lie between 15 and 89 meV. One mean stands for them only roughly.", "Electrons, at Γ: the conductivity mass is 0.44, and α uses ⟨√m⟩² = 0.44. Summed over the polar modes, α is 3.02, and with a mean phonon of 40 meV the length √(ħ/2mω) is 14.8 Å. The polaron is bound by 126 meV, and its mass is 0.84.", "Holes, at the zone-boundary point k = (0.5, 0, −0.5): the conductivity mass is 5.6, and α uses ⟨√m⟩² = 5.5. Summed over the polar modes, α is 10.75, and with a mean phonon of 40 meV the length √(ħ/2mω) is 4.2 Å. The polaron is bound by 604 meV, and its mass is 1200. With the band's anisotropy, the coupling adds to the polaron's mass, to first order, as α = 12.97 would in a round band. By direction and band, the masses run from about 2.4 to 13 or more, so one mass stands for them only roughly. The polaron's binding and mass are unsure, since so strongly coupled a carrier may well trap itself and hop, which a large polaron's model doesn't describe. None of these numbers for the holes counts as a value, since in r²SCAN another valley at the zone-boundary point k = (0, 0.5, −0.5), or a flat stretch of the band, lies within 0.05 eV of their edge, and the model leaves that out.", "Each band within 0.12 eV of an edge is calculated out to 0.4 Å⁻¹ from it, and interpolated smoothly between the calculated directions. The conductivity mass is from the carriers' mean squared speed in those bands, by Boltzmann's weights. Their kT is set to two fifths of the phonons' energy, so that a parabolic band's current would be carried at that energy.", "For the coupling and the range of masses, a band is taken as a parabola in each direction, which understates α and the polaron's mass where it flattens further out. Where it doesn't reach the phonons' energy, the parabola is fitted where it comes nearest to that, and is rough. In the coupling, a split-off band counts by its Boltzmann factor at 300 K, or is left out if it's over 0.04 eV away and flat in some direction. A polaron's mass is the conductivity mass times the factor that Feynman's whole solution gives for the ellipsoid that best fits its band."]}, "run_times": {"this_property": ["r²SCAN DFPT Γ-point phonons, permittivity and Born charges with their ground state (30 atoms, 24 k-points, further k-points of its own for the field's response): 2.7 min on 16 vCPUs (AMD EPYC).", "r²SCAN single point with band energies, 5 runs (30 atoms, 24 k-points): from 20 s (bands at 44 k-points) to 51 s (bands at 189 k-points) on 16 vCPUs (AMD EPYC), summing to 2.5 min.", "Together these used 83 vCPU-minutes."]}}